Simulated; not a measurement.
{"formula": "CaBi4O9", "space_group": "P2/c", "property": "phonon spectrum", "method": {"name": "harmonic phonons by finite displacements in r²SCAN", "program": "The DFT code for the forces and phonopy 4.13 for the interpolation, with our own scripts for the force constants and sums", "known_error": "In our tests of r²SCAN on insulators without moments, the highest optical frequency at Γ, without any longitudinal shift, was typically 1.3% from the measured one (91 crystals) and the entropy at 298 K 1.2% (62), with nine in ten within about 6 and 4%, but one soft polar mode was 30% too low."}, "notes": ["The force constants are from frozen waves at 8 distinct wavevectors, on a superlattice that is at least 11 Å across.", "The LO–TO splitting is from Born charges and ε∞ found by perturbation theory with r²SCAN.", "The optical frequencies at Γ are without the shift of the longitudinal modes.", "The sums over the modes are given whether or not the crystal survives to each temperature, and leave out anharmonicity and thermal expansion.", "An instability between the calculated wavevectors could be missed, as could a weak one to a uniform strain.", "The Debye temperature is that of a Debye spectrum with the same mean frequency, and can lie far from the usual one, which rests on the sound waves.", "The dispersion's lines are in the reciprocal axes of the conventional cell, and run from Γ up to the wave that doubles the primitive cell. A point with * is interpolated, which is least sure for the lowest branches, and can make a real mode imaginary. At ζ = 0 the longitudinal modes have their shift for that direction.", "Wavevectors q are in the reciprocal axes of the conventional cell.", "The vibrations are calculated without spin–orbit coupling, which can shift them with such heavy atoms.", "The remaining notes are on the crystal's structure and ground state.", "The gap in r²SCAN is typically 20 to 30% too narrow, by our tests."], "structure": {"cell": {"a": 8.248, "b": 5.712, "c": 11.406, "beta": 129.98}, "sites": [["Ca", "2e", 0, 0.2399, 0.25], ["Bi", "4g", 0.202, 0.2992, 0.0497], ["Bi", "4g", 0.3882, 0.2491, 0.8541], ["O", "2f", 0.5, 0.4274, 0.25], ["O", "4g", 0.1062, 0.4219, 0.6372], ["O", "4g", 0.1792, 0.0747, 0.1744], ["O", "4g", 0.2694, 0.047, 0.9523], ["O", "4g", 0.2896, 0.4846, 0.4449]], "relaxed_in": "r²SCAN", "starting_structure": "a calculated one from the Materials Project"}, "values": {"has_imaginary_modes": false, "highest_frequency_cm-1": 631, "optical_frequencies_at_gamma_cm-1": [56, 61, 61, 68, 74, 75, 77, 83, 85, 87, 88, 88, 99, 114, 118, 122, 124, 127, 141, 144, 147, 150, 154, 154, 167, 169, 178, 180, 188, 198, 200, 203, 204, 214, 217, 231, 233, 239, 239, 248, 261, 271, 289, 300, 312, 312, 314, 316, 327, 333, 351, 351, 364, 364, 378, 392, 398, 405, 410, 415, 415, 428, 429, 436, 455, 457, 465, 504, 517, 519, 523, 535, 567, 575, 577, 580, 605, 607, 611, 618, 625], "highest_longitudinal_frequency_at_gamma_cm-1": 631, "frequencies_at_zone_boundary_cm-1": {"q = (1/2, 0, 1/2)": [30, 30, 48, 48, 62, 62, 68, 68, 72, 72, 83, 83, 86, 86, 103, 103, 118, 118, 123, 123, 131, 131, 147, 147, 154, 154, 160, 160, 163, 163, 182, 182, 204, 204, 208, 208, 222, 222, 235, 235, 242, 242, 266, 266, 285, 285, 308, 308, 319, 319, 327, 327, 342, 342, 360, 360, 378, 378, 389, 389, 403, 403, 420, 420, 432, 432, 450, 450, 465, 465, 517, 517, 530, 530, 565, 565, 579, 579, 602, 602, 608, 608, 622, 622], "q = (1/2, 1/2, 0)": [36, 49, 59, 61, 62, 68, 74, 75, 77, 79, 84, 84, 93, 94, 96, 98, 108, 113, 124, 126, 135, 143, 147, 148, 154, 154, 157, 168, 171, 174, 179, 184, 204, 205, 207, 213, 220, 230, 232, 234, 240, 247, 255, 262, 299, 314, 315, 319, 320, 330, 333, 338, 340, 344, 352, 352, 384, 394, 401, 403, 408, 410, 422, 434, 440, 450, 458, 458, 469, 481, 501, 508, 510, 514, 527, 551, 578, 581, 604, 605, 607, 614, 616, 626], "q = (0, 0, 1/2)": [38, 38, 43, 43, 61, 61, 71, 71, 75, 75, 84, 84, 92, 92, 93, 93, 108, 108, 134, 134, 137, 137, 146, 146, 153, 153, 159, 159, 177, 177, 188, 188, 194, 194, 202, 202, 214, 214, 234, 234, 247, 247, 259, 259, 277, 277, 308, 308, 323, 323, 336, 336, 341, 341, 357, 357, 365, 365, 399, 399, 401, 401, 425, 425, 443, 443, 454, 454, 464, 464, 517, 517, 527, 527, 558, 558, 582, 582, 602, 602, 606, 606, 628, 628], "q = (1/2, 0, 0)": [42, 51, 52, 56, 59, 62, 63, 63, 69, 71, 72, 73, 92, 92, 100, 111, 113, 115, 129, 132, 134, 136, 140, 145, 152, 155, 160, 167, 170, 177, 182, 188, 196, 200, 202, 203, 203, 226, 233, 233, 249, 252, 256, 267, 299, 302, 303, 303, 304, 312, 330, 336, 343, 346, 349, 364, 365, 366, 389, 394, 417, 417, 417, 426, 431, 438, 446, 447, 450, 494, 496, 522, 524, 526, 557, 572, 581, 591, 597, 599, 604, 609, 621, 628], "q = (0, 1/2, 0)": [43, 44, 53, 61, 68, 69, 73, 73, 77, 79, 80, 89, 93, 97, 100, 101, 107, 114, 120, 121, 131, 134, 147, 147, 151, 152, 153, 171, 178, 186, 187, 190, 191, 204, 206, 217, 219, 227, 227, 233, 238, 248, 251, 258, 296, 309, 310, 315, 319, 324, 328, 337, 348, 356, 360, 365, 378, 383, 399, 407, 412, 417, 424, 426, 435, 457, 463, 468, 469, 489, 492, 503, 505, 526, 536, 553, 567, 584, 600, 600, 607, 616, 620, 622], "q = (1/2, 1/2, 1/2)": [48, 48, 53, 53, 66, 66, 72, 72, 75, 75, 83, 83, 93, 93, 103, 103, 111, 111, 124, 124, 128, 128, 143, 143, 154, 154, 170, 170, 175, 175, 182, 182, 201, 201, 209, 209, 213, 213, 227, 227, 254, 254, 259, 259, 304, 304, 308, 308, 333, 333, 341, 341, 341, 341, 366, 366, 386, 386, 394, 394, 411, 411, 424, 424, 449, 449, 454, 454, 482, 482, 496, 496, 519, 519, 541, 541, 584, 584, 600, 600, 611, 611, 620, 620], "q = (0, 1/2, 1/2)": [49, 49, 55, 55, 63, 63, 70, 70, 74, 74, 86, 86, 93, 93, 106, 106, 116, 116, 122, 122, 138, 138, 150, 150, 156, 156, 164, 164, 169, 169, 186, 186, 202, 202, 216, 216, 224, 224, 233, 233, 241, 241, 258, 258, 301, 301, 307, 307, 330, 330, 337, 337, 354, 354, 356, 356, 377, 377, 397, 397, 408, 408, 440, 440, 448, 448, 456, 456, 473, 473, 503, 503, 517, 517, 538, 538, 577, 577, 604, 604, 607, 607, 625, 625]}, "dispersion_cm-1": {"(ζ, 0, 0)": {"ζ = 0": [0, 0, 0, 57, 61, 61, 68, 74, 75, 77, 83, 85, 87, 88, 88, 99, 114, 122, 124, 127, 141, 142, 144, 147, 150, 154, 154, 167, 169, 178, 180, 190, 198, 200, 203, 204, 214, 217, 231, 235, 239, 239, 255, 261, 271, 300, 303, 312, 312, 314, 327, 333, 348, 351, 364, 364, 371, 390, 392, 398, 405, 415, 415, 424, 429, 430, 436, 455, 457, 465, 517, 519, 523, 535, 567, 575, 577, 580, 593, 605, 607, 611, 620, 625], "ζ = 1/4*": [25, 31, 47, 54, 59, 60, 62, 69, 72, 73, 76, 86, 89, 91, 95, 99, 111, 124, 128, 129, 135, 140, 141, 142, 154, 155, 160, 161, 171, 174, 179, 188, 198, 200, 203, 208, 210, 218, 234, 237, 238, 246, 260, 261, 279, 296, 307, 309, 312, 317, 330, 335, 336, 355, 360, 363, 366, 376, 395, 396, 407, 413, 415, 426, 429, 433, 443, 454, 454, 472, 520, 520, 523, 525, 562, 572, 580, 586, 594, 603, 607, 608, 621, 627], "ζ = 1/2": [42, 51, 52, 56, 59, 62, 63, 63, 69, 71, 72, 73, 92, 92, 100, 111, 113, 115, 129, 132, 134, 136, 140, 145, 152, 155, 160, 167, 170, 177, 182, 188, 196, 200, 202, 203, 203, 226, 233, 233, 249, 252, 256, 267, 299, 302, 303, 303, 304, 312, 330, 336, 343, 346, 349, 364, 365, 366, 389, 394, 417, 417, 417, 426, 431, 438, 446, 447, 450, 494, 496, 522, 524, 526, 557, 572, 581, 591, 597, 599, 604, 609, 621, 628]}, "(0, ζ, 0)": {"ζ = 0": [0, 0, 0, 56, 61, 61, 72, 75, 77, 80, 83, 85, 87, 88, 99, 108, 114, 118, 122, 124, 127, 142, 144, 147, 149, 154, 154, 168, 169, 178, 181, 188, 200, 201, 203, 204, 214, 219, 231, 233, 239, 239, 248, 261, 275, 289, 300, 312, 314, 316, 324, 333, 351, 351, 354, 364, 378, 385, 392, 405, 410, 415, 415, 428, 429, 436, 448, 455, 457, 504, 510, 517, 519, 523, 536, 567, 575, 577, 580, 607, 611, 618, 624, 625], "ζ = 1/4*": [23, 32, 53, 54, 66, 67, 70, 71, 76, 81, 82, 87, 89, 89, 102, 107, 108, 117, 123, 126, 129, 131, 142, 152, 157, 159, 163, 165, 171, 172, 183, 190, 190, 205, 208, 213, 221, 222, 228, 230, 241, 247, 250, 253, 283, 300, 311, 314, 315, 321, 321, 336, 347, 357, 358, 371, 375, 376, 402, 404, 411, 412, 427, 430, 434, 443, 451, 459, 461, 498, 502, 512, 516, 522, 534, 558, 571, 581, 591, 603, 610, 619, 621, 623], "ζ = 1/2": [43, 44, 53, 61, 68, 69, 73, 73, 77, 79, 80, 89, 93, 97, 100, 101, 107, 114, 120, 121, 131, 134, 147, 147, 151, 152, 153, 171, 178, 186, 187, 190, 191, 204, 206, 217, 219, 227, 227, 233, 238, 248, 251, 258, 296, 309, 310, 315, 319, 324, 328, 337, 348, 356, 360, 365, 378, 383, 399, 407, 412, 417, 424, 426, 435, 457, 463, 468, 469, 489, 492, 503, 505, 526, 536, 553, 567, 584, 600, 600, 607, 616, 620, 622]}, "(0, 0, ζ)": {"ζ = 0": [0, 0, 0, 56, 61, 61, 68, 74, 75, 77, 85, 86, 87, 88, 88, 99, 115, 122, 124, 127, 133, 141, 144, 147, 154, 154, 156, 167, 169, 178, 180, 193, 198, 200, 203, 204, 214, 217, 231, 239, 239, 248, 256, 261, 271, 293, 300, 312, 312, 314, 327, 333, 349, 351, 359, 364, 364, 378, 392, 398, 405, 414, 415, 415, 429, 436, 455, 457, 465, 474, 512, 519, 523, 535, 551, 567, 577, 580, 596, 605, 607, 611, 625, 630], "ζ = 1/4*": [22, 22, 45, 49, 56, 64, 65, 71, 76, 80, 82, 84, 86, 89, 92, 99, 110, 118, 126, 131, 133, 141, 146, 147, 154, 155, 159, 163, 171, 177, 182, 191, 192, 198, 206, 206, 211, 215, 234, 237, 241, 248, 257, 260, 273, 284, 306, 308, 316, 325, 327, 333, 344, 349, 359, 360, 364, 372, 393, 398, 405, 406, 418, 425, 434, 440, 454, 457, 463, 470, 514, 518, 524, 532, 553, 564, 580, 581, 598, 603, 607, 609, 626, 630], "ζ = 1/2": [38, 38, 43, 43, 61, 61, 71, 71, 75, 75, 84, 84, 92, 92, 93, 93, 108, 108, 134, 134, 137, 137, 146, 146, 153, 153, 159, 159, 177, 177, 188, 188, 194, 194, 202, 202, 214, 214, 234, 234, 247, 247, 259, 259, 277, 277, 308, 308, 323, 323, 336, 336, 341, 341, 357, 357, 365, 365, 399, 399, 401, 401, 425, 425, 443, 443, 454, 454, 464, 464, 517, 517, 527, 527, 558, 558, 582, 582, 602, 602, 606, 606, 628, 628]}}, "density_of_states": {"bin_width_cm-1": 40, "percent_of_modes": [1, 11, 9, 10, 8, 8, 5, 6, 7, 6, 6, 6, 4, 4, 4, 6]}, "mean_frequency_cm-1": 287, "mean_frequency_by_element_cm-1": {"Ca": 205, "Bi": 124, "O": 369}, "debye_temperature_of_the_mean_frequency_K": 551, "widest_gap_cm-1": 0, "zero_point_energy_meV_per_atom": 53.4, "vibrational_free_energy_meV_per_atom": {"50 K": 53, "100 K": 50, "200 K": 37, "298 K": 15, "600 K": -90, "1000 K": -287}, "vibrational_entropy_J_per_K_mol_atoms": {"50 K": 2.8, "100 K": 7.9, "200 K": 17.5, "298 K": 25.1, "600 K": 40.8, "1000 K": 53.1}, "isochoric_heat_capacity_J_per_K_mol_atoms": {"50 K": 4.9, "100 K": 10.4, "200 K": 17.3, "298 K": 20.6, "600 K": 23.7, "1000 K": 24.5}, "isochoric_specific_heat_at_298_K_J_per_g_K": 0.283, "mean_on_site_force_constant_N_per_m": {"Ca": 112, "Bi": 296, "O": 151}, "rms_displacement_along_one_axis_at_298_K_Å": {"Ca": 0.089, "Bi": 0.078, "O": 0.103}, "rms_displacement_along_one_axis_at_0_K_Å": {"Ca": 0.049, "Bi": 0.03, "O": 0.062}, "rms_displacement_by_axis_at_298_K_Å": {"Ca": {"a": 0.088, "b": 0.093, "c": 0.087}, "Bi": {"a": 0.077, "b": 0.084, "c": 0.072}, "O": {"a": 0.107, "b": 0.095, "c": 0.1}}}, "ground_state": {"method": "r²SCAN", "program": "dft", "energy_above_hull_meV_per_atom": 26, "magnetic_order": "none"}, "notes_on_the_results": {"notes": ["The zone's boundary is listed only where a wave doubles the cell. The softest mode there has 84% of its kinetic energy on Bi and 13% on O.", "The spectrum has no gap wider than 6 cm⁻¹."]}, "run_times": {"this_property": ["r²SCAN single point, 193 runs: from 14 s (28 atoms, 64 k-points) to 95 s (56 atoms, 32 k-points) on 16 vCPUs, summing to 2.9 h.", "r²SCAN DFPT permittivity and Born charges with their ground state (28 atoms, 48 k-points, further k-points of its own for the field's response): 31 s on 16 vCPUs (AMD EPYC).", "phonopy, phonon spectrum and thermal properties from given force constants (28 atoms): 6 s on 4 vCPUs (AMD EPYC).", "phonopy, phonon density of states from given force constants (28 atoms): 3 s on 4 vCPUs (AMD EPYC).", "phonopy, phonon dispersion from given force constants (28 atoms): 1 s on 4 vCPUs (AMD EPYC).", "Together these used 47 vCPU-hours."]}}